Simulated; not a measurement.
{"formula": "Cs3Bi", "space_group": "Fm-3m", "property": "orbital make-up of the electronic states", "method": {"name": "r²SCAN+rVV10, with Löwdin's projections of the states", "program": "our DFT code", "known_error": "In our tests on 61 crystals, our DFT code and VASP agreed within 0.05 eV on a centre and 1 point on a share nine times in ten, but another choice of orbitals often changes a share by 10 to 60% of itself, and typically moves a centre by 0.1 eV, or by 0.3 for an early metal's d and 0.7 for a metal's p."}, "notes": ["Our DFT code projects the states on free atoms' orbitals, made orthogonal by Löwdin's method, and our own script averages over energy, so counts and shares are approximate.", "A shell's centre is the mean energy of the middle 80% of its filled states, over all its element's atoms, and its marks are the means around their 10% and 90% points. Its count includes its share of the bonds, so a formally empty shell has one too.", "Energies are from the valence-band top, and states are counted down to −17 eV. A shell may have gaps between its marks, so its centre is a mean and needn't be a level. Weight in a distant band can pull a mark far out, and the centre too.", "The shares of the highest filled and the lowest empty state are means over any states that are degenerate with them. Those within 0.3 eV can differ, since a flatter band nearby can outweigh that state.", "The empty d shell of Cs isn't projected on, so the other atoms' shares take in part of that weight.", "These states are calculated without spin–orbit coupling, which would split Bi 6p and Cs 5p.", "The remaining notes are on the crystal's structure and ground state.", "Without spin–orbit coupling, the gap in r²SCAN+rVV10 of a compound of Pb, Bi or Po can be far wider than the real one, as it is in PbTe and Bi₂Te₃.", "With spin–orbit coupling a gap in r²SCAN+rVV10 is usually too narrow, so it needn't be nearer the real one than the gap without."], "caution": "Some of these results are doubtful; see the notes after them.", "structure": {"cell": {"a": 9.218}, "sites": [["Cs", "4a", 0, 0, 0], ["Cs", "8c", 0.25, 0.25, 0.25], ["Bi", "4b", 0.5, 0.5, 0.5]], "relaxed_in": "r²SCAN+rVV10", "starting_structure": "a calculated one from the Materials Project"}, "values": {"filled_shells": {"Cs 5p": {"electrons_per_atom": 6.0, "centre_eV": -10.17, "lower_mark_eV": -11.0, "upper_mark_eV": -9.6}, "Bi 6s": {"electrons_per_atom": 1.8, "centre_eV": -8.95, "lower_mark_eV": -10.1, "upper_mark_eV": -8.7}, "Bi 6p": {"electrons_per_atom": 4.8, "centre_eV": -0.45, "lower_mark_eV": -0.8, "upper_mark_eV": -0.2}}, "shares_within_0.3_eV_of_the_valence_band_top_percent": {"Bi 6p": 86, "the rest": 14}, "shares_within_0.3_eV_of_the_conduction_band_bottom_percent": {"Bi 6s": 17, "Bi 6p": 7, "the rest": 77}, "shares_of_the_highest_filled_state_percent": {"Bi 6p": 93, "the rest": 7}, "shares_of_the_lowest_empty_state_percent": {"Bi 6s": 19, "the rest": 81}}, "ground_state": {"method": "r²SCAN+rVV10", "program": "our DFT code", "energy_above_hull_meV_per_atom": 0, "magnetic_order": "none"}, "notes_on_the_results": {"notes": ["The highest energy at which Cs 5p holds most of the states is −9.61 eV, and the next band begins 0.45 eV above that.", "The rest of the states lies in shells that aren't named, such as most elements' outer s, or in no orbital, as between the atoms. At the conduction-band bottom it is so large that the named shells are a poor description. Most metals' empty p shells aren't projected on, so their neighbours' counts and shares take in part of that weight.", "The remaining notes are on the crystal's structure and ground state.", "Learned potentials relaxed some other structures of this formula and put them higher, and DFT didn't calculate them, so one may still be lower."]}, "run_times": {"this_property": ["Our DFT code, r²SCAN+rVV10 single point with density of states (4 atoms, 6×6×6 k-mesh, 11×11×11 k-mesh for the density of states): 13 s on 4 vCPUs (AMD EPYC)."]}}